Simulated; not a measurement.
{"formula": "Ir2Si", "space_group": "Pnma", "property": "dilute substitutional solute", "of": {"solute": "Mn"}, "method": {"name": "r²SCAN supercell, relaxed in a fixed cell and corrected for its strain", "program": "dft", "known_error": "In pure non-magnetic metals, plain r²SCAN missed 22 measured heats of solution by 0.13 eV on average and up to 0.5, 32 changes of volume by 0.6 Å³ and up to 3.8, with transition metals' the worst, and 18 bindings with a vacancy by 0.07 eV and up to 0.2, and all three heats at saturation were 0.3 to 0.7 eV too high; no compound was checked."}, "notes": ["One atom of Mn took the place of one of Si or Ir in a supercell of 48 atoms that repeats every 9.3 Å, and the atoms were relaxed in the fixed cell. Each of three unlike sites was calculated.", "An element's sites are numbered in the order in which the structure lists them.", "The values leave out spin–orbit coupling.", "The remaining notes are on the crystal's structure and ground state.", "A real form can lie above another if it is made at high pressure or temperature. DFT can also misrank two forms, as r²SCAN puts rutile above anatase, and hcp Co above bcc."], "caution": "The crystal's structure or ground state is in some doubt; see the notes after the results.", "structure": {"cell": {"a": 5.281, "b": 3.985, "c": 7.669}, "sites": [["Ir", "4c", 0.0232, 0.25, 0.2], ["Ir", "4c", 0.1603, 0.25, 0.574], ["Si", "4c", 0.2063, 0.25, 0.8989]], "relaxed_in": "r²SCAN", "starting_structure": "a calculated one from the Materials Project"}, "values": {"replaces": "Si", "heat_of_solution_from_its_element_eV": -0.67, "chemical_potential_of_the_replaced_atom_for_that_heat_from_its_element_eV": -1.7, "heat_of_solution_at_saturation_eV": 0.49, "change_of_volume_Å3_per_solute_atom": 1.0, "solute_moment_μB": 3.4}, "ground_state": {"method": "r²SCAN", "program": "dft", "energy_above_hull_meV_per_atom": 75, "magnetic_order": "none"}, "notes_on_the_results": {"notes": ["Its heat of solution on Si is −0.67 eV, counted from antiferromagnetic δ-Mn (space group Im-3m, lower in r²SCAN than its usual form), so dissolving it gives off heat. By these energies the host lies above a mixture of other phases, and so can't grow in equilibrium. The conditions that those would set stand in for its growth, with a chemical potential, counted from the element at 0 K, of −1.70 eV for Si. The heat would be −0.47 eV on Ir1 and −0.15 eV on Ir2. At saturation the heat on Si is 0.49 eV, with chemical potentials, counted from the elements at 0 K, of −1.15 eV for Mn and −1.70 eV for Si, in equilibrium with elemental Ir, solid Ir₃Si₂ (structure by analogy) and solid MnIr₇ from Alexandria. That heat depends on how stable solid Ir₃Si₂ and solid MnIr₇ really are, for which only a predicted structure was used. The higher the heat at saturation, the less dissolves. The host lies 75 meV per atom above its competing phases of other formulas, and is taken as level with them for the chemical potentials, which is a convention: setting them by the host and some of those phases could move a heat by many times that much.", "With the Mn on Si, relaxing moves the nearest atoms: 7 Ir by 0.07 Å outwards on average. The Mn ends 0.09 Å off the site, and as nearest neighbours has 10 Ir at 2.51 to 2.89 Å. By the cell's stress and the host's bulk modulus, each atom of Mn would swell the crystal by 1.0 Å³, or 7% of a mean atom's volume. The Mn has a moment of 3.41 μB. A real solute's may fluctuate or be screened, which this calculation can't show, and its size and heat depend on it. The cell has a net moment of 3.79 μB, along the solute's.", "On Ir1 the Mn would change the volume by +0.5 Å³, has a moment of 3.68 μB, and has 5 Si at 2.62 to 2.78 Å and 8 Ir at 2.67 to 2.87 Å. On Ir2 it would change the volume by +0.3 Å³, has a moment of 3.50 μB, and has 5 Si at 2.54 to 2.84 Å and 8 Ir at 2.72 to 2.93 Å.", "No site between the atoms was calculated. Each cell was relaxed again after the Mn had been pushed 0.3 Å off its place, so that no symmetry could hold it. That gained no more than 0.02 eV. A lower form may still have been missed. Zero-point motion and the entropy of vibrations are left out.", "The remaining notes are on the crystal's structure and ground state.", "Another structure of this formula, one from Alexandria in space group Fm-3m, lies 43 meV per atom below the crystal."]}, "run_times": {"this_property": ["Choice of a supercell: 2 s on 16 vCPUs (Intel Xeon).", "r²SCAN single point (12 atoms, 1,024 k-points): 44 s on 4 vCPUs (Intel Xeon Platinum 8175M).", "r²SCAN single point, 8 runs: from 14 s (12 atoms, 1,024 k-points) to 4.6 min (48 atoms, 256 k-points, spin-polarised) on 16 vCPUs (AMD EPYC), summing to 16 min.", "r²SCAN relaxation in a fixed cell, 12 runs (48 atoms, 3×3×3 k-mesh): from 33 s (5 steps) to 2.4 min (spin-polarised, 6 steps) on 16 vCPUs, summing to 14 min.", "Together these used 8.1 vCPU-hours.", "Its runs, timed or not, include those on the perfect crystal, but not any shared ones behind its elements' energies and its competing phases."]}}